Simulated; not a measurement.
{"formula": "KF", "space_group": "Fm-3m", "property": "the optical frequencies, with the atoms that move in each", "method": {"name": "lattice dynamics at Γ, starting from the crystal as relaxed in PBE+D3", "program": "our DFT code", "run_in": "PBE+D3", "as_run": ["Our DFT code calculated the vibrations at Γ by perturbation theory in PBE+D3, for the relaxed crystal."], "in_general": "The harmonic frequencies at the zone centre of the primitive cell are calculated in the ground state's own method and magnetic order, for a metal or an insulator. They leave out the longitudinal shift, anharmonicity and the rest of the zone, so they can't show that a crystal is stable. Against 15 or more crystals' measurements, r²SCAN's and HSE06's highest frequency was typically 2 or 3% off, more if soft. Our DFT code gives the force constants, or VASP the forces on displaced atoms, from which our own scripts take them. The scripts impose the crystal's symmetry and the acoustic sum rule, and find the modes."}, "notes": ["Our DFT code calculated the vibrations at Γ by perturbation theory in PBE+D3, for the relaxed crystal."], "values": {"lowest_optical_vibration_at_Γ_in_cm⁻¹": 183, "highest_vibration_at_Γ_without_the_longitudinal_shift_in_cm⁻¹": 183}, "structure": {"cell": {"a": 5.346}, "sites": [["K", "4a", 0, 0, 0], ["F", "4b", 0.5, 0.5, 0.5]], "relaxed_in": "PBE+D3", "starting_structure": "a measured one from the Crystallography Open Database"}, "notes_on_the_results": {"notes": ["Optical vibrations at Γ in cm⁻¹: 183 (×3). Its kinetic energy is 67% F and 33% K. In a polar crystal these are the transverse frequencies.", "Each element's frequency in cm⁻¹, if one of its atoms moved in every primitive cell, all in step, with the other atoms held, as a root mean square over sites and directions: K 105 and F 150. That leaves out the forces between an atom and its own copies, the nearest 3.8 Å away, so an atom that moved alone could be far faster. The root mean square of all the frequencies at Γ, with the three acoustic ones as zero, is 129 cm⁻¹."]}, "run_times": {"this_calculation": ["Our DFT code, PBE+D3 DFPT Γ-point phonons with their ground state (2 atoms, 6×6×6 k-mesh): 8 s on 4 vCPUs (Intel Xeon)."]}}